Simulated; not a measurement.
{"formula": "Mg3Rh2PdIn3", "space_group": "P-62m", "property": "electric field gradients and quadrupole couplings", "method": {"name": "r²SCAN", "program": "our DFT code", "known_error": "In our tests on 74 crystals, 83 quadrupole couplings of various elements lay typically 10% from the measured ones, and within 25% four times in five, though small ones can be far off."}, "notes": ["The gradients are for atoms at rest. Vzz is the tensor's principal value of largest size. A coupling is the size of eQVzz/h, for the isotope's tabulated quadrupole moment Q (Stone, IAEA, INDC(NDS)-0833, 2021).", "Spin–orbit coupling is left out, which can move the gradients at and beside In. In our tests it moved some heavy elements' by next to nothing, and Bi's in Bi₂Se₃ by over half.", "The gradient at Pd is what is left of large parts that cancel. In our repeats of gradients over 0.3 × 10²¹ V/m² that passed our other checks, our DFT code's and VASP's sizes differed by over a quarter at 3 of 36 sites of Pd and 12 of 55 of Pt."], "caution": "Some of these results are doubtful; see the notes after them.", "values": {"sites": {"Mg": {"Vzz_1e21_V_per_m2": -1.03, "asymmetry": 0.9, "isotope": "25Mg", "quadrupole_coupling_size_MHz": 4.94, "highest_NQR_line_MHz": 1.33}, "Rh": {"Vzz_1e21_V_per_m2": 2.39, "asymmetry": 0.0}, "Pd": {"Vzz_1e21_V_per_m2": 2.16, "asymmetry": 0.0, "isotope": "105Pd", "quadrupole_coupling_size_MHz": 34.4, "highest_NQR_line_MHz": 10.3}, "In": {"Vzz_1e21_V_per_m2": -6.89, "asymmetry": 0.65, "Vzz_axis": "at right angles to c", "isotope": "115In", "quadrupole_coupling_size_MHz": 129, "highest_NQR_line_MHz": 20.7}}}, "structure": {"cell": {"a": 7.597, "c": 3.183}, "sites": [["Mg", "3f", 0.2798, 0, 0], ["Rh", "2c", "1/3", "2/3", 0], ["Pd", "1b", 0, 0, 0.5], ["In", "3g", 0.6162, 0, 0.5]], "relaxed_in": "r²SCAN", "starting_structure": "a calculated one from the Alexandria database"}, "ground_state": {"method": "r²SCAN", "program": "our DFT code", "energy_above_hull_meV_per_atom": 65, "magnetic_order": "none"}, "notes_on_the_results": {"notes": ["By Löwdin's projections, In's p orbital along the axis of Vzz holds 0.90 electrons, and the two across it 0.86 each on average. These counts move charge from anions to cations, so they compare only between sites with like neighbours, and to about 0.03 electron. In our tests an imbalance of under 0.2 electron followed the gradient poorly.", "At Mg, Rh and Pd, a coarser mesh of k-points may change the gradient by up to a quarter, or by 0.04 × 10²¹ V/m² where it is small.", "Where the asymmetry is near 1, Vzz's sign and axis say little."]}, "run_times": {"this_property": ["Our DFT code, r²SCAN single point with electric field gradients (9 atoms, 3,146 k-points): 22 s on 16 vCPUs (AMD EPYC).", "Our DFT code, r²SCAN single point with electric field gradients (9 atoms, 1,620 k-points): 36 s on 4 vCPUs (AMD EPYC).", "Our DFT code, r²SCAN single point (9 atoms, 784 k-points): 33 s on 4 vCPUs (AMD EPYC).", "Together these used 10 vCPU-minutes."]}}